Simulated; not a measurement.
{"formula": "TiAl2", "space_group": "Cmmm", "property": "vacancy", "of": {"defect": "Al vacancy", "site": ["Al", "2a", 0, 0, 0], "charge": 0}, "method": {"name": "r²SCAN supercell, relaxed in a fixed cell", "program": "dft", "known_error": "In 25 pure metals the vacancy's energy was 0.3 eV from the measured one on average and up to 1.1 eV off; no alloy or metallic compound was checked, and of magnetic compounds only two oxides, whose O vacancies were 0.3 and 0.9 eV too high."}, "notes": ["It is in a supercell of 54 atoms that repeats every 9.3 Å.", "In the compound the chemical potential of Al is at most its element's, and wherever it is lower, the vacancy costs less by as much.", "An element's sites are numbered in the order in which the structure lists them."], "values": {"formation_energy_with_its_atom_put_in_its_element_eV": 2.04, "the_same_with_no_atom_moved_eV": 2.12, "element_as": "fcc Al (space group Fm-3m)", "change_of_net_moment_muB": 0.0}, "structure": {"cell": {"a": 3.915, "b": 12.065, "c": 3.992}, "sites": [["Ti", "4i", 0, 0.3436, 0], ["Al", "2a", 0, 0, 0], ["Al", "2c", 0.5, 0, 0.5], ["Al", "4j", 0, 0.1725, 0.5]], "relaxed_in": "r²SCAN", "starting_structure": "a measured one from the Crystallography Open Database"}, "ground_state": {"method": "r²SCAN", "program": "dft", "energy_above_hull_meV_per_atom": 0, "magnetic_order": "none"}, "notes_on_the_results": {"notes": ["Of the sites that DFT relaxed, the cheapest is Al1.", "Relaxing moves the nearest atoms: 4 Ti by 0.04 Å outwards on average; 8 Al by 0.05 Å inwards on average.", "A learned potential (PET-OMat) gave DFT its first guesses, and found no other low minimum by pushing the atoms around this vacancy. Also relaxed: Al2, 0.06 eV higher (its largest move is Al's 0.07 Å); Al3, 0.62 eV higher (its largest move is Al's 0.06 Å)."]}, "run_times": {"this_property": ["The learned potential PET-OMat, relaxations of a supercell with a vacancy (53 atoms, 3 defect positions): 51 s on 16 vCPUs (Intel Xeon).", "r²SCAN relaxation in a fixed cell, 4 runs (24 k-points, 4 steps): from 48 s (54 atoms) to 1.7 min (53 atoms) on 16 vCPUs (AMD EPYC), summing to 4.7 min.", "r²SCAN single point, 12 runs: from 9 s (6 atoms, 1,575 k-points) to 2.4 min (53 atoms, 175 k-points) on 16 vCPUs, summing to 12 min.", "r²SCAN single point (6 atoms, 216 k-points): 8 s on 4 vCPUs (AMD EPYC).", "Together these used 4.6 vCPU-hours.", "Its runs, timed or not, include those on the perfect crystal, but not any shared ones behind its element's energy."]}}